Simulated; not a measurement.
{"formula": "K3NdTm2S6", "space_group": "C2/m", "property": "orbital make-up of the electronic states", "method": {"name": "r²SCAN+rVV10, with Löwdin's projections of the states", "program": "our DFT code", "known_error": "In our tests on 61 crystals, our DFT code and VASP agreed within 0.05 eV on a centre and 1 point on a share nine times in ten, but another choice of orbitals often changes a share by 10 to 60% of itself, and typically moves a centre by 0.1 eV, or by 0.3 for an early metal's d and 0.7 for a metal's p."}, "notes": ["Our DFT code projects the states on free atoms' orbitals, made orthogonal by Löwdin's method, and our own script averages over energy, so counts and shares are approximate.", "A shell's centre is the mean energy of the middle 80% of its filled states, over all its element's atoms, and its marks are the means around their 10% and 90% points. Its count includes its share of the bonds, so a formally empty shell has one too.", "Energies are from the valence-band top, and states are counted down to −17 eV. A shell may have gaps between its marks, so its centre is a mean and needn't be a level. Weight in a distant band can pull a mark far out, and the centre too.", "The shares of the highest filled and the lowest empty state are means over any states that are degenerate with them. Those within 0.3 eV can differ, since a flatter band nearby can outweigh that state.", "The rest of the states lies in shells that aren't named, such as most elements' outer s, or in no orbital, as between the atoms. Most metals' empty p shells aren't projected on, so their neighbours' counts and shares take in part of that weight.", "The d shells of Nd and Tm are wide enough to take in part of the neighbours' states, so their weight in the filled states can be too high.", "The remaining notes are on the crystal's structure and ground state.", "Nd and Tm are calculated as trivalent, with their 4f electrons held in the core, so those moments and levels are left out. Their PAW files are pslibrary's, regenerated with an added f projector that was set by agreement with VASP.", "Tm's empty 4f level may really lie below the conduction band, and narrow the gap.", "The gap in r²SCAN+rVV10 is usually too narrow, unless a real 4f level lies inside it."], "values": {"filled_shells": {"K 3p": {"electrons_per_atom": 6.0, "centre_eV": -12.74, "lower_mark_eV": -12.9, "upper_mark_eV": -12.4}, "Nd 5d": {"electrons_per_atom": 1.8, "centre_eV": null, "lower_mark_eV": null, "upper_mark_eV": -1.1}, "Tm 5d": {"electrons_per_atom": 1.8, "centre_eV": null, "lower_mark_eV": null, "upper_mark_eV": -1.1}, "S 3p": {"electrons_per_atom": 4.9, "centre_eV": -1.45, "lower_mark_eV": -2.6, "upper_mark_eV": -0.5}}, "shares_within_0.3_eV_of_the_valence_band_top_percent": {"S 3p": 96, "Tm 5d": 1, "Nd 5d": 1, "the rest": 2}, "shares_within_0.3_eV_of_the_conduction_band_bottom_percent": {"Tm 5d": 40, "Nd 5d": 34, "S 3p": 8, "the rest": 18}, "shares_of_the_highest_filled_state_percent": {"S 3p": 98, "the rest": 1}, "shares_of_the_lowest_empty_state_percent": {"Tm 5d": 41, "Nd 5d": 33, "S 3p": 7, "the rest": 19}}, "structure": {"cell": {"a": 6.98, "b": 12.093, "c": 7.635, "beta": 107.78}, "sites": [["K", "2a", 0, 0, 0], ["K", "4g", 0, 0.3354, 0], ["Nd", "2d", 0, 0.5, 0.5], ["Tm", "4h", 0, 0.1669, 0.5], ["S", "4i", 0.2224, 0, 0.704], ["S", "8j", 0.2411, 0.3272, 0.7045]], "relaxed_in": "r²SCAN+rVV10", "starting_structure": "a calculated one from the Alexandria database"}, "ground_state": {"method": "r²SCAN+rVV10", "program": "our DFT code", "energy_above_hull_meV_per_atom": 7, "magnetic_order_without_4f_moments": "none"}, "notes_on_the_results": {"notes": ["Part of Nd 5d lies far down, among the s bands, which pull its lower mark down to −10.9 eV, and can pull its centre too, which comes out at −2.77 eV, so neither is given as a value.", "Part of Tm 5d lies far down, among the s bands, which pull its lower mark down to −11.1 eV, and can pull its centre too, which comes out at −2.98 eV, so neither is given as a value.", "The highest energy at which K 3p holds most of the states is −12.57 eV, and the next band begins 0.65 eV above that."]}, "run_times": {"this_property": ["Our DFT code, r²SCAN+rVV10 single point with density of states (12 atoms, 100 k-points, 800-point k-mesh for the density of states): 20 s on 16 vCPUs (AMD EPYC)."]}}